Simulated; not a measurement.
{"formula": "Nb2FeNiSn2", "space_group": "I-42d", "property": "piezoelectric response", "method": {"name": "r²SCAN, from the Berry phases and stresses of strained cells, the Born charges and the vibrations at Γ, at 0 K", "program": "dft", "known_error": "In our tests of r²SCAN on three crystals like wurtzite, d₃₃ was 2 to 20% from the measured one, and a soft crystal's coefficients, or those whose electrons' and atoms' parts largely cancel, can be much further off."}, "notes": ["The coefficients are the independent ones of one domain, in Voigt's notation, with x along a and y in the plane of a and b. e is for a held strain, and d for a free crystal. Both change sign in the inverted crystal.", "The values leave out spin–orbit coupling.", "The remaining notes are on the crystal's structure and ground state.", "In an intermetallic compound, boride, carbide or silicide of a transition metal, the gap in r²SCAN can be too wide as well as too narrow."], "values": {"largest_longitudinal_e_C_per_m2": 1.88, "largest_longitudinal_d_pC_per_N": 13.5, "largest_shear_d_pC_per_N": 26.5, "size_of_hydrostatic_d_pC_per_N": 0.0, "largest_longitudinal_g_mV_m_per_N": 35.9, "largest_thickness_coupling_k2_percent": 3.9, "largest_shear_thickness_coupling_k2_percent": 10.5, "largest_clamped_film_e31f_C_per_m2": 2.26, "largest_harvesting_figure_GPa": 13.9, "e_C_per_m2": {"e14": 1.55, "e36": 1.78}, "d_pC_per_N": {"d14": 21.9, "d36": 26.5}, "elastic_constants_GPa": {"C11": 302, "C12": 94.3, "C13": 94.6, "C33": 305, "C44": 70.7, "C66": 67.2}}, "structure": {"cell": {"a": 5.955, "c": 11.897}, "sites": [["Nb", "8d", 0.2378, 0.25, 0.125], ["Fe", "4a", 0, 0, 0], ["Ni", "4b", 0, 0, 0.5], ["Sn", "8d", 0.745, 0.25, 0.125]], "relaxed_in": "r²SCAN", "starting_structure": "a calculated one from the Open Quantum Materials Database"}, "ground_state": {"method": "r²SCAN", "program": "dft", "energy_above_hull_meV_per_atom": 0, "magnetic_order": "none"}, "notes_on_the_results": {"notes": ["The longitudinal e is largest in size along (x, y, z) = (0.58, 0.58, 0.58), at +1.88 C/m². Of that, +0.64 comes from the electrons with the atoms held, and +1.24 from the atoms' shifts.", "A plate's most nearly longitudinal thickness vibration has a coupling k² of up to 3.9%, with the plate's normal along (x, y, z) = (0.58, 0.58, 0.57). Along it, the static permittivity with the cell held is 38.3, and the stiffness against stretching is 257 GPa. A shear thickness vibration's k² is up to 10.5%, with the normal along (x, y, z) = (0.72, 0.00, 0.69). Its motion is along (x, y, z) = (0.00, 1.00, 0.00), with an e of 1.67 C/m² in size and a stiffness at zero field of 68.9 GPa. The static permittivity along that normal is 38.8.", "In a film that its substrate holds in the plane, the transverse coefficient e₃₁,f, which is the charge on its faces for a stretch in the plane, is up to 2.26 C/m² in size, with the film's normal along (x, y, z) = (0.41, 0.41, 0.82). With that normal, e₃₁,f is −2.26 C/m² for a stretch along (x, y, z) = (0.71, −0.71, 0.00), against −0.51 for one across that. Of the −2.26, −0.70 comes from the electrons with the atoms held, and −1.56 from the atoms' shifts. The harvesting figure e₃₁,f²/ε is up to 13.9 GPa, with the normal along (x, y, z) = (0.42, 0.42, 0.81), where the film's relative permittivity is 41.5.", "In size, the largest longitudinal d is 13.5 pC/N, along (x, y, z) = (0.58, 0.58, 0.58). The largest voltage coefficient g of a plate with electrodes on its faces, which is d over the free crystal's permittivity, both along its normal, is 35.9 mV m/N, along (x, y, z) = (0.58, 0.58, 0.56). The largest shear coefficient of any cut is 26.5 pC/N in size, with the field along c, and the shear in the plane normal to the field. The crystal isn't polar, so an equal pressure on all sides gives no polarisation."]}, "run_times": {"this_property": ["r²SCAN DFPT Γ-point phonons, permittivity and Born charges with their ground state (12 atoms, 147 k-points, further k-points of its own for the field's response): 80 s on 16 vCPUs (AMD EPYC).", "r²SCAN single point with Berry-phase polarisation (12 atoms, 8×8×8 k-mesh): 57 s on 4 vCPUs (AMD EPYC).", "r²SCAN single point with Berry-phase polarisation, 4 runs (12 atoms, 8×8×8 k-mesh): 22 to 52 s each on 16 vCPUs (AMD EPYC), summing to 2.2 min.", "Together these used 61 vCPU-minutes."]}}